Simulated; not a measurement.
{"formula": "KInVCl6", "space_group": "P-31c", "property": "relaxed structure and formation energy", "method": {"name": "r²SCAN+U+rVV10 (U = 1 eV on V)", "program": "dft", "known_error": "On oxides and halides with a U in our tests, it missed measured formation enthalpies by 0.03 eV per atom and volumes by 2% on average. Its competing phases and elements may have used any of our builds. Put on one zero, their energies agreed within 0.13 meV per atom in nine of ten, but about one magnetic run in fifty ended in another state."}, "notes": ["A learned potential took the relaxation's first steps, and DFT finished it. No distortion of lower symmetry was looked for, except any that an order of spins or orbitals brings, so the crystal may be unstable against one.", "The hull is built from a list of measured and predicted phases of these elements, in the same method. Most of those were relaxed by a learned potential and then loosely by DFT, which in a few left the potential's cell as it was.", "The energies of the metals with a U, and of O₂, F₂ and Cl₂, each have a shift that is fitted to measured formation enthalpies.", "The formation energy is relative to bcc K, fcc In, V's fitted energy and Cl₂'s fitted energy.", "Our list of phases has no other structure of this formula, so none was compared.", "Its gap is called direct or indirect in the zone of the magnetic cell, which is twice as large as the crystal's primitive cell and folds its bands.", "In our tests on five chlorides and bromides, the gap in r²SCAN with a U was up to 1.5 eV too narrow.", "r²SCAN+U+rVV10 can choose the wrong magnetic order, or give one to a crystal that really has none."], "structure": {"cell": {"a": 6.502, "c": 13.467}, "sites": [["K", "2b", 0, 0, 0], ["In", "2c", "1/3", "2/3", 0.25], ["V", "2d", "2/3", "1/3", 0.25], ["Cl", "12i", 0.0047, 0.3689, 0.6442]], "relaxed_in": "r²SCAN+U+rVV10 (U = 1 eV on V)", "before_relaxation": {"source": "a calculated one from the Alexandria database", "space_group": "P-31c", "cell": {"a": 6.618, "c": 13.805}, "sites": [["K", "2b", 0, 0, 0], ["In", "2c", "1/3", "2/3", 0.25], ["V", "2d", "2/3", "1/3", 0.25], ["Cl", "12i", 0.0133, 0.3772, 0.6473]]}}, "values": {"formation_energy_eV_per_atom": -1.671, "energy_above_hull_meV_per_atom": 0, "band_gap_eV": 2.21, "gap_is_direct": false, "least_direct_gap_eV": 2.23, "density_g_per_cm3": 2.81, "volume_Å3_per_atom": 27.4, "magnetic_order": "antiferromagnetic", "kind_of_order_is_decided_in_this_method": true, "net_moment_μB_per_formula_unit": 0.0, "dimensions_of_bonding": 3, "is_polar": false, "nearest_neighbours_Å": {"V–Cl": 2.49, "In–Cl": 2.53, "K–Cl": 3.07}, "neighbours": {"K": "6 Cl at 3.07 Å [KCl₆ octahedron, angles 84 to 96°]", "In": "6 Cl at 2.53 Å [InCl₆ octahedron, angles 82 to 95°]", "V": "6 Cl at 2.49 Å [VCl₆ octahedron, angles 84 to 95°]", "Cl": "1 V at 2.49 Å, 1 In at 2.53 Å (V–Cl–In 97°) and 1 K at 3.07 Å"}, "shortest_distances_of_other_pairs_Å": {"In–V": 3.75}, "lowest_mixture_of_other_formulas": [{"formula": "K3InCl6", "space_group": "P2_1/c", "share_of_atoms": 0.37, "formation_energy_eV_per_atom": -1.95, "structure_is_from": "the Materials Project"}, {"formula": "VCl2", "space_group": "P-3m1", "share_of_atoms": 0.333, "formation_energy_eV_per_atom": -1.623, "structure_is_from": "the Materials Project"}, {"formula": "InCl3", "space_group": "C2/m", "share_of_atoms": 0.296, "formation_energy_eV_per_atom": -1.377, "structure_is_by_analogy": true}], "energy_above_that_mixture_meV_per_atom": 0}, "notes_on_the_results": {"notes": ["Through its 6 Cl, In shares edges with 3 V. Through its 6 Cl, V shares edges with 3 In. That count leaves out K.", "Occupations of the d shells' natural orbitals, out of 1 for each spin, with U = 1 eV on V: V, majority 0.98 × 3, 0.16 × 2 and minority 0.13 × 2, 0.03 × 3."]}, "run_times": {"relaxation_and_ground_state": ["The learned potential PET-OMat, first guess at the structure, which DFT may not use (18 atoms): 10 s on 4 vCPUs (Intel Xeon).", "r²SCAN+U+rVV10 single point, 3 runs (18 atoms, 32 k-points, spin-polarised): from 24 s (light settings) to 27 s on 4 vCPUs (Intel Xeon), summing to 77 s.", "r²SCAN+U+rVV10 single point, 6 runs (spin-polarised): from 8 s (36 atoms, 16 k-points, light settings) to 20 s (36 atoms, 54 k-points) on 16 vCPUs, summing to 87 s.", "r²SCAN+U+rVV10 relaxation (18 atoms, 32 k-points, spin-polarised, 6 steps): 15 s on 16 vCPUs (Intel Xeon).", "r²SCAN+U+rVV10 single point (18 atoms, 32 k-points, light settings): 31 s on 4 vCPUs (Intel Xeon).", "r²SCAN+U+rVV10 single point with band energies, 2 runs (36 atoms, 54 k-points, spin-polarised): 52 s (bands at 47 k-points) and 2.5 min (bands at 25 k-points) on 16 vCPUs.", "Together these used 89 vCPU-minutes."]}}